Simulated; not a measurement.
{"material": "amorphous Ge₁₅Se₄₅Te₄₀", "nominal_atomic_percent": {"Ge": 15.0, "Se": 45.0, "Te": 40.0}, "how_its_cells_were_made": "A learned potential (a NEP) cooled 6 melts of about 100 atoms (starting temperature 1200 K) at 0.7 K/ps, under 0.3 GPa, and another, PET-MAD, annealed them. VASP, in r²SCAN+rVV10 without spin, then relaxed each glass's atoms and volume at 0 K. The melts were cooled under a load, which was chosen to bring six trial glasses near their measured densities. So fast a quench leaves more disorder than a real glass has, and the composition may really crystallise or unmix.", "cell": "Number 5 of 6. One cell's values scatter about the glass's.", "atoms_in_the_cell": {"Ge": 15, "Se": 45, "Te": 40}, "structure": {"method": "A learned potential's quench, last relaxed in r²SCAN+rVV10 by our DFT code.", "cubic_cell_side_angstrom": 14.894, "positions_angstrom": {"Ge": [[3.3, 3.95, 5.57], [3.28, 7.44, 4.4], [5.86, 10.47, 12.98], [5.43, 13.05, 3.97], [0.55, 5.9, 14.3], [9.99, 1.88, 0.52], [7.54, 14.54, 1.85], [8.52, 8.25, 14.31], [4.06, 10.74, 5.37], [12.03, 13.81, 14.34], [2.94, 12.49, 12.02], [6.79, 7.26, 11.34], [8.7, 12.17, 14.15], [3.36, 10.78, 8.81], [1.61, 8.57, 1.44]], "Se": [[5.41, 7.12, 5.41], [13.11, 5.98, 13.69], [4.92, 6.85, 12.81], [10.0, 3.25, 2.49], [13.53, 0.05, 12.87], [8.46, 0.58, 3.84], [4.5, 4.32, 14.75], [6.34, 9.04, 14.84], [4.77, 0.17, 8.03], [2.83, 9.2, 10.47], [9.79, 11.82, 4.7], [8.57, 12.39, 1.61], [1.27, 4.58, 12.43], [5.07, 3.99, 7.15], [3.27, 14.2, 13.63], [4.44, 3.64, 3.47], [5.19, 14.37, 2.05], [13.79, 13.83, 6.44], [1.84, 2.14, 6.2], [3.42, 13.02, 5.22], [12.94, 11.76, 0.23], [7.73, 1.22, 0.12], [6.93, 6.28, 9.23], [13.72, 9.34, 12.06], [8.72, 6.63, 12.6], [9.28, 6.94, 1.24], [4.39, 12.51, 10.16], [5.63, 10.69, 3.6], [11.35, 0.11, 1.36], [2.16, 9.37, 5.19], [1.81, 5.81, 5.33], [1.61, 11.79, 7.58], [1.59, 8.02, 14.0], [6.06, 1.08, 11.73], [10.35, 12.4, 8.55], [3.54, 10.69, 13.5], [14.74, 7.39, 2.54], [5.21, 10.25, 7.39], [9.86, 10.14, 13.78], [1.51, 10.95, 1.94], [6.65, 12.69, 13.11], [6.76, 9.61, 10.94], [10.15, 13.59, 12.92], [3.69, 7.57, 2.06], [12.84, 7.39, 8.82]], "Te": [[14.35, 10.84, 8.7], [13.63, 8.85, 6.5], [11.3, 10.25, 3.31], [4.2, 1.55, 10.04], [1.21, 7.39, 9.64], [11.98, 7.09, 4.84], [14.5, 3.37, 6.49], [11.42, 5.19, 7.44], [10.67, 8.34, 9.64], [8.32, 8.52, 3.03], [9.28, 7.15, 5.26], [14.13, 2.1, 3.4], [7.4, 13.87, 5.54], [9.48, 3.42, 6.25], [9.65, 1.01, 9.68], [6.23, 5.57, 3.58], [14.71, 4.03, 9.27], [2.84, 2.58, 0.62], [8.1, 3.79, 9.48], [0.4, 12.49, 11.22], [12.42, 4.09, 2.33], [3.06, 5.44, 9.26], [11.97, 3.71, 9.84], [13.37, 2.38, 13.9], [2.09, 1.58, 13.02], [7.19, 3.35, 12.08], [0.6, 12.27, 14.88], [0.84, 0.02, 9.82], [11.85, 10.56, 10.77], [12.65, 8.4, 14.18], [3.9, 4.61, 12.02], [5.99, 1.72, 6.34], [13.82, 10.62, 4.23], [10.45, 0.99, 6.96], [0.88, 5.04, 1.86], [9.64, 10.54, 6.96], [8.16, 13.54, 9.38], [10.79, 2.99, 13.23], [13.26, 0.15, 8.69], [12.6, 14.86, 4.46]]}}, "density": {"method": "The volume that VASP's r²SCAN+rVV10 gave after the learned potential's quench.", "known_error": "It was about 4% under the measured density in 32 chalcogenide glasses and films.", "g_per_cm3": 4.9}, "thermal_conductivity": {"method": "Calculated by the harmonic theory of Allen and Feldman, in r²SCAN+rVV10 without spin, by our plane-wave PAW DFT code. That relaxed the cell's atoms again at its volume, to 0.003 eV/Å, and found its force constants by perturbation theory, at 300 eV and Γ. They were interpolated to 4×4×4 wavevectors, with the long-ranged forces of the Born charges. A mode's diffusivity sums its couplings to the others by the heat flux, and we gave that sum's delta function a Gaussian's standard deviation of 0.31 meV, which is four spacings of the lower half of the modes. The modes have Bose–Einstein statistics, and the structure is frozen at every temperature. Anharmonicity, the long free paths of sound waves, any electrons' heat and a film's interfaces are left out.", "known_error": "It usually reads low, and it failed its check on changes. For about 35 chalcogenide glasses and films at room temperature, it gave a median of about 0.75 of the measured value, and 0.6 to 1.15 for eight in ten. Most bulk selenides read about 0.7, as did Ge₂Sb₂Te₅, the best-measured film, while one laboratory's films and two Te-rich glasses mostly read high. It followed the changes among bulk Ge–Ga–Se glasses, but among like tellurides it did worse than assuming none. Other temperatures are unchecked, and many such glasses soften or crystallise below 600 K.", "cautions": ["Some of these results are doubtful; see the notes after them."], "at_300_k_w_per_m_k": 0.129, "along_x_y_and_z_at_300_k_w_per_m_k": [0.126, 0.137, 0.124], "by_temperature_w_per_m_k": {"100 K": 0.12, "150 K": 0.125, "200 K": 0.127, "250 K": 0.128, "300 K": 0.129, "400 K": 0.129, "500 K": 0.13, "600 K": 0.13}, "notes_on_the_results": {"cautions": ["In this cell, some interpolated modes away from Γ are imaginary, and are left out."]}}, "dielectric_response": {"method": "Perturbation theory in r²SCAN+rVV10 by our DFT code, on one shifted k-point, with the ions' part from the harmonic modes at Γ. One soft mode can dominate that part in a cell.", "known_error": "These weren't checked against measurements, and defect levels in a quenched cell's gap can inflate them. In 99 chalcogenide cells the electronic constant was a median 6% above that of a method in VASP, and the static one 9%. In this cell, the program warned that the k-points may be too few for this response.", "electronic_dielectric_constant": 11.6, "static_dielectric_constant": 22.3, "mean_born_charges_e": {"Ge": 2.68, "Se": -1.31, "Te": 0.47}}, "run_times": ["r²SCAN+rVV10 relaxation, perturbation theory with a field and Allen–Feldman sums in our DFT code (100 atoms): 2,721 s on 16 vCPUs (AMD EPYC)."]}